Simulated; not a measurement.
{"formula": "V4CrMn3", "space_group": "P4/mmm", "property": "magnetic moments under pressure", "method": {"name": "r²SCAN, from cells of slightly less and more volume with the shape and atoms relaxed, at 0 K", "program": "dft", "known_error": "In our tests of r²SCAN on three strongly magnetic metals, the net moment's fall with pressure was within 12% of the measured one in two of them, but three times too small in YFe₂, and in 29 crystals whose d ln m/d ln V was 1 or more, another meta-GGA found no magnetic order in half, and typically differed by a factor of two in the rest."}, "notes": ["r²SCAN can give V, Cr or Mn moments that are too large, or that the real metal lacks, and may then make it far too soft. In one test, on ten metals in which a third or more of the atoms were of those elements and had at least 1 μB, three bulk moduli were 24 to 43% below the measured ones, and the rest within 18%.", "The remaining notes are on the crystal's structure and ground state.", "r²SCAN puts the magnetic metals Cr, Fe and Co too low in energy beside many of their compounds, so one that has been made can seem unstable, most of all where that element is among its competing phases.", "r²SCAN can give a metal moments that are too large, or that the real one lacks, and can choose the wrong order.", "r²SCAN's large moments on V made several metals' volumes over 5% too large in our tests."], "values": {"log_moment_slope_with_log_volume": 2.61, "hydrostatic_bulk_modulus_GPa": 99.1}, "structure": {"cell": {"a": 2.957, "c": 11.79}, "sites": [["V", "2g", 0, 0, 0.1237], ["V", "2g", 0, 0, 0.3744], ["Cr", "1c", 0.5, 0.5, 0], ["Mn", "1d", 0.5, 0.5, 0.5], ["Mn", "2h", 0.5, 0.5, 0.2501]], "relaxed_in": "r²SCAN", "starting_structure": "a calculated one from the Alexandria database"}, "ground_state": {"method": "r²SCAN", "program": "dft", "energy_above_hull_meV_per_atom": 4, "magnetic_order": "ferrimagnetic"}, "notes_on_the_results": {"notes": ["With 2% less and more volume (steps of 0.02 in ln V), and the shape and atoms relaxed, in the same magnetic order, the pressure changes by +2.07 and −1.90 GPa, which is a bulk modulus of 99.1 GPa. Each 1% of volume changes a by 0.35% and c by 0.30%.", "The integral of the spin density's size, which is 2.19 μB per atom, changes by −5.43% when squeezed and by +5.01% when stretched, so d ln m/d ln V is 2.61. The net moment changes by −0.061 and +0.064 μB per formula unit."]}, "run_times": {"this_property": ["r²SCAN relaxation in a fixed cell, 5 runs (8 atoms, 864 k-points, spin-polarised, 3 steps): 14 to 22 s each on 16 vCPUs (AMD EPYC), summing to 90 s."]}}